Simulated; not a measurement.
{"material": "amorphous Sn₅₆Ga₂₄Zn₂₀ oxide", "family": "amorphous oxide semiconductors", "design": {"base": "Sn", "second": "Ga", "second_percent": 24, "third": "Zn", "third_percent": 20, "fourth": null, "fourth_percent": 0}, "nominal_atomic_percent": {"Ga": 8.96, "O": 62.69, "Sn": 20.9, "Zn": 7.46}, "method": "The learned potential PET-MAD-S 1.6 cooled 6 melts of about 100 atoms (starting temperature 3200 to 3600 K) at 71 to 230 K/ps, with its pressure corrected to DFT's, to 45% of their starting temperature, and then to 300 K in a few ps. r²SCAN+rVV10 then relaxed each glass's atoms and volume at 0 K. Springs kept the hot anions from pairing. So fast a quench leaves more disorder than a real glass has, and the composition may really crystallise or unmix. VASP then calculated the cells in r²SCAN+rVV10 at one k-point, without spin. A cell counts as relaxed if no force is over 0.15 eV/Å. A learned potential proposes how the ions follow a strain or a field, and directions in which it slides are pinned. That can leave one cell's modulus a fifth too high. The moduli are Voigt's averages, an upper bound. Neighbours are counted within 1.32 times the cation's usual distance to its three nearest anions, and their means are over the cations. The mean bond length averages each kind of bond's median. The formation energy is from the elements' crystals and molecules, whose runs had their own cutoff and k-meshes, with no correction. The electrons' responses are plain r²SCAN's. ε∞ is from our DFT code, by perturbation theory on a 3×3×3 mesh, with the cells as VASP had relaxed them. The ions' part of κ is VASP's, with Born charges from a finite field at one k-point. The spectrum is VASP's, of independent electrons on a 3×3×3 mesh, with the empty bands raised by HSE06's shift. Tauc's line is fitted where α is 30,000 to 200,000 per cm, and no gap is given where it ends well below the cells' lowest transitions. The index is at 633 nm, from our DFT code's ε∞, with that spectrum's dispersion.", "check_against_measurements": {"summary": "Against measurements on dense films and bulk glasses of oxides and oxynitrides, this method's mean error, and its root-mean-square error in a change, were: density 1% low and 5% (45 cases); Young's modulus 18% low and 21% (29 cases); index 1% high and 3% (34 cases); dielectric constant κ 3% low and 37% (76 cases); Tauc gap 13% low and 23% (31 cases, and 1 with no value). Over amorphous materials of all sorts, they were 1% high and 2% for 50 bond lengths, and 1% high and 13% for 53 coordination numbers. No formation energy or thermal conductivity was compared. Those cases had ε∞ from VASP's finite field at one k-point, so the index and κ with our DFT code's ε∞ haven't been compared with measurements.", "properties": {"density": {"bar": "met", "least_change_taken_as_resolved": "12%"}, "Young's modulus": {"bar": "missed, with an error in a change of 21% (23% among films), against a bar of 11% and 64% for predicting no change", "least_change_taken_as_resolved": "26%"}, "refractive index": {"bar": "missed, with an error in a change of 4.1% among films, against a bar of 3.5% and 19% for predicting no change", "least_change_taken_as_resolved": "7%"}, "dielectric constant κ": {"bar": "missed, with an error in a change of 37% (45% among films), against a bar of 15% and 90% for predicting no change", "least_change_taken_as_resolved": "57%"}, "mean bond length": {"bar": "missed, with an error in a change of 2.7% among films, against a bar of 2% and 22% for predicting no change", "least_change_taken_as_resolved": "4%"}, "mean coordination number": {"bar": "missed, with an error in a change of 13% (15% among films), against a bar of 10% and 69% for predicting no change", "least_change_taken_as_resolved": "17%"}}}, "density_g_per_cm3": {"mean": 6.15, "standard_error": 0.05, "cells": 6}, "youngs_modulus_gpa": {"mean": 118.359, "standard_error": 6.007, "cells": 6}, "refractive_index": {"mean": 2.074, "standard_error": 0.01, "cells": 4}, "static_dielectric_constant": {"mean": 13.671, "standard_error": 0.317, "cells": 4}, "mean_coordination": {"mean": 5.32, "standard_error": 0.038, "cells": 6}, "mean_bond_length_angstrom": {"mean": 2.018, "standard_error": 0.004, "cells": 6}, "formation_energy_ev_per_atom": {"mean": -1.783, "standard_error": 0.005, "cells": 6}, "reuss_lower_bound_on_youngs_modulus_gpa": 110.783, "neighbours": {"Ga": {"O": {"number": 4.704, "median_distance_angstrom": 1.905}}, "O": {"Ga": {"number": 0.672, "median_distance_angstrom": 1.905}, "Sn": {"number": 1.937, "median_distance_angstrom": 2.059}, "Zn": {"number": 0.558, "median_distance_angstrom": 2.009}}, "Sn": {"O": {"number": 5.81, "median_distance_angstrom": 2.059}}, "Zn": {"O": {"number": 4.689, "median_distance_angstrom": 2.009}}}, "notes_on_the_results": {"remarks": ["1 of the 6 melts showed Bragg peaks at first, and ended amorphous only when cooled again, faster.", "HSE06's highest filled and lowest empty levels at Γ, which may be a defect's, lie 2.50, 2.51, 2.37, 2.57 eV apart in the cells. It puts the six levels on each side of the gap 1.19 eV further apart, on average, than r²SCAN does.", "No Tauc gap is given, since the fitted line ends below the cells' lowest transitions.", "The cells' own indices are 2.064, 2.085, 2.094, 2.051, and those cells' mean density is 6.126 g/cm³."]}, "run_times": ["r²SCAN response to a field in our DFT code, 4 runs (99 to 102 atoms): 26 to 31 s each on one H100."]}